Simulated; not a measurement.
{"kind": "the pinning of a ferroelectric domain wall by a point defect", "material": "HfO₂", "phase": "the polar orthorhombic phase (Pca2₁), with its long axis a, its polar and spacer layers of oxygen stacked along b, and its polar axis c. Its non-polar parent is taken as the cubic fluorite", "condition": "on its own relaxed lattice", "wall": "180° wall on (100), with the tetragonal pattern reversed and the polar layers in register", "domains": "B is A under the operation (a,b,−c) about a cation's site of the cubic fluorite. The tetragonal pattern is the oxygen columns' alternating shift along a.", "route": "As the wall moves, the threefold oxygens pass through the cations' plane, into the next tetrahedron along c.", "defect": "Al in place of Hf paired with a vacancy of O, with a charge of +1", "site": "at (0, 0, 0) and (0.25, −0.25, −0.25) of the non-polar parent's cell. The oxygen's site has 3 cation neighbours in A and 3 in B", "method": "Plane-wave PAW DFT at 0 K, with no applied field and no zero-point energy, in our DFT code, whose builds are named with the runs below. The main method is r²SCAN+rVV10, on whose forces the structures were relaxed. The periodic cell has 192 sites and two walls, and is 42 Å long. Its vectors are held at the clean cell's, midway through a step. The defect repeats every 7.1 Å along the wall, one to 51 Å², and every energy is for that area. A uniform background balances its charge, with no correction. Its images make a charged sheet, whose field can attract a wall that is more polarisable than a domain. One wall was put at 6 places, 2.6 Å apart. At each, the defect began on its own site, wherever the switching had carried that, and its diffusion wasn't searched. Deep in a domain the defect lies 11.1 Å or more from either wall. Each time DFT relaxed it, the learned potential PET-MAD then relaxed 11 shaken copies, and DFT tried the lowest other forms that it found, and those from the wall's other places, if any. PET-MAD also relaxed up to 28 starts each time with one nearby oxygen moved by about 1 Å. DFT tried up to three low forms from those, and any like forms from the other places, short of a hop, which lowered 1 of the 8 structures, by up to 0.11 eV. Switching carries one part of the defect along, and a wall that leaves it behind wasn't calculated. At its lowest place, the host's moves and any empty site count from a clean cell whose wall lies only about there, which can shift them by 0.1 Å or more. A climbing elastic band joins each place to the next. It began on the clean wall's path, and on another too where PET-MAD found a lower one from other orders of the moving rows. The values in r²SCAN, PBEsol, LDA and HSE06 are single points on the main method's structures, stretched to each one's own lattice, which tend to agree better than separate relaxations would. Our DFT code's energies are on a shifted 2×2×1 k-mesh, at a cutoff of 540 eV (510 in HSE06). Its search for lower electronic states was on for each of those points, which were closed shells, without spin.", "numerical_checks": "For 55 cases in AlN, GaN and ZnO, a cell of 1.5 or 2 times the area, with longer columns, changed 54 bindings by 0.012 eV on average (7% of their mean size, and 0.15 eV at most, though some under 0.04 eV rose by half or more), and one by 0.22 eV, or 46% (GaN's N vacancy with a charge of +3, which took another form in the wider cell). But the barrier through the defect, less the clean wall's, fell in 46 of the 47 that have one, on average by about 100% of its mean size, and in nine enough to change its sign. For three defects in PbTiO₃, at 2.25 times the area, those two changes were 27% and 87%. For six at HfO₂'s Pbca wall, at twice the area, they were 7% and 104%, and for a charged vacancy the second changed sign. At another of HfO₂'s (010) walls three bindings fell by 8 to 38%, most for a charged vacancy that had held the wall partway through a step. So barriers, and such bindings, hold only for the cell that is named. Other walls of fluorites, and the niobates, hadn't been compared so. In 16 cases VASP's bindings on the same structures differed by 4% on average. Three times as many shaken copies changed none of 15 defects in AlN, HfO₂ and PbTiO₃ by over 1 meV, but shakes can miss a lower form altogether. Only fluorites can have had such starts, and the method says if they did. ", "lab_check": "No measured wall energy, barrier or binding energy was found for HfO₂ or ZrO₂, so these values are unchecked. Of the first twelve 180° walls calculated in Hf₀.₅Zr₀.₅O₂, the main method's lowest is the one that is locally Pbca, which is the one that has been imaged (PMC8814215). That is a weak test, since earlier calculations agree. A preprint's line scans find more La at two of HfO₂'s walls than in the domains (arXiv:2603.15041), and our mark, set beforehand, was that La paired with a vacancy binds by over 0.05 eV at more than half of the walls. It does so at four of the six that were calculated, one of them by only 0.07 eV, and the other two give no binding, since the vacancy hops. That too is weak, as it tests only a sign, and our rule for telling a hop was settled after those runs.", "doubts": ["The defect's own distortion blurs where the wall lies, so the wall's places are only numbered, as the bands join them. A wall can slide as it relaxes, and several starts can end as one, so the numbered places needn't be those where it was put, nor evenly spaced.", "Some of these results are doubtful; see the notes after them."], "frame": "The wall lies in the xy plane, with the domain A above it and B below, and a step moves it upwards, so that B grows. From the non-polar parent, A's cations are shifted against its anions towards +x, and B's towards −x, and at a 90° wall both towards +z as well. A row is a line of atoms along x.", "clean_wall's_barrier_eV": {"r²SCAN+rVV10": 0.097, "r²SCAN": 0.09, "PBEsol": 0.103, "LDA": 0.124, "HSE06": 0.097}, "in_r²SCAN+rVV10": {"clean_wall_energy_mJ_per_m2": 268, "single_domain": {"lattice_Å": {"a": 5.231, "b": 5.018, "c": 5.043}, "change_of_polarisation_as_the_wall_passes_by_Berry_phases_µC_per_cm2": 136.1}, "deep_in_A": {"furthest_move_of_a_host_atom": "O, by 0.29 Å"}, "deep_in_B": {"Al in place of Hf": {"distances_to_the_nearest_counter_ions_Å": [1.89, 1.91, 2.03, 2.6, 2.88, 3.03], "Bader_charge": 2.59}, "a vacancy of O": {"distances_of_the_nearest_counter_ions_from_the_empty_site_Å": [2.11, 2.14, 2.25, 3.32]}, "from_the_first_part_to_the_second_Å": [-3.28, 0.8], "furthest_move_of_a_host_atom": "O, by 1.11 Å"}, "at_the_lowest_of_the_wall's_places": {"note": "The defect has left its named site here."}}, "from_the_last_filled_level_to_the_first_empty_one_on_the_k-mesh_deep_in_A_deep_in_B_and_at_the_lowest_place_eV": {"about": "The charged sheet bends the bands across this cell, which can narrow these by 1 eV or more, and in a squat cell its images can widen them. So they're neither the crystal's gap nor a lone defect's level.", "r²SCAN+rVV10": [3.37, 3.48, 4.28], "HSE06": [4.45, 4.5, 5.32], "with_the_walls_and_no_defect": {"r²SCAN+rVV10": 4.75, "HSE06": 5.88}}, "structure_in_r²SCAN+rVV10": {"about": "The atoms within 3.9 Å of the first-named part of the defect at the lowest of the wall's places, in Å from it. It has hopped there, and a vacancy's centre is still its old site.", "atoms": ["Al 0.000 0.000 0.000", "O -0.759 1.564 -0.470", "O 1.170 -0.986 -1.007", "O -1.018 -0.868 1.368", "O 1.423 0.908 0.927", "O -1.325 -1.043 -1.227", "O 1.454 -1.630 1.630", "O 1.750 1.624 -1.710", "Hf -0.058 -2.370 -2.287", "O -0.745 0.925 -3.126", "Hf 2.521 -2.378 -0.008", "Hf -0.066 2.622 -2.300", "O -0.814 -3.375 -0.501", "O -3.250 0.947 0.930", "Hf 2.514 0.025 2.491", "Hf -2.604 -2.421 -0.075", "Hf -2.491 -0.051 2.540", "Hf 2.439 2.596 -0.075", "Hf -0.023 -2.216 2.794", "Hf 2.474 -0.066 -2.642", "Hf -2.523 2.640 -0.008", "Hf -2.571 -0.049 -2.633"]}, "notes_on_the_results": {"doubts": ["Deep in B the defect shifted 1 of the rows beside it by over a third of a reversal.", "In 3 of the 13 states, which are marked below, an atom has entered the vacancy's cage of counter-ions or gone over halfway to its site, or lies over 1.8 Å off the clean wall's path. Their energies include that hop, so no binding, barrier or difference between the domains is given that would rest on them.", "In 2 of the 8 relaxed structures, which are marked below, a host atom lies over 1 Å from its place in the clean cell, so the defect has changed its form there. Any value that rests on them includes that change, which in so narrow a cell can take in a whole layer of oxygen. Such a layer can be half reversed, so the wall's places are then only nominal, a lower form at one place may have been refused as another's, and one step's barrier isn't like for like with other defects'."]}, "run_times": ["r²SCAN+rVV10 relaxation of the unit cell in our DFT code, with starts or steps proposed by the learned potential PET-MAD, and its Berry phases (12 atoms): 73 s on 8 vCPUs (AMD EPYC).", "r²SCAN+rVV10 relaxations and elastic bands of a clean wall in our DFT code, with starts or steps proposed by the learned potential PET-MAD (96 atoms): 1,931 s on 8 vCPUs (AMD EPYC).", "r²SCAN+rVV10 single points in our DFT code, with a search for lower electronic states (96 atoms): 954 s on 8 vCPUs (AMD EPYC).", "r²SCAN+rVV10 relaxations and elastic bands of the clean wall in the defect's cell, in our DFT code, with starts or steps proposed by the learned potential PET-MAD (192 atoms): 2,864 s on 32 vCPUs (AMD EPYC).", "r²SCAN+rVV10 relaxations of the defect with the wall at one place, in our DFT code, with starts or steps proposed by the learned potential PET-MAD, 8 runs (191 atoms): 409 to 821 s each on 16 vCPUs (AMD EPYC, Intel Xeon).", "r²SCAN+rVV10 relaxations in our DFT code, where the defect's forms at the wall's places differed, from each other's, 2 runs (191 atoms): 274 to 684 s each on 16 vCPUs (AMD EPYC, Intel Xeon).", "a search by the learned potential PET-MAD for forms of the defect with one anion moved far, and r²SCAN+rVV10 relaxations in our DFT code of any low ones, 8 runs (191 atoms): 246 to 1,678 s each on 16 vCPUs (AMD EPYC, Intel Xeon).", "r²SCAN+rVV10 elastic bands of one step of the wall, in our DFT code, with starts or steps proposed by the learned potential PET-MAD, 5 runs (191 atoms): 1,130 to 11,049 s each on 16 vCPUs (AMD EPYC, AMD EPYC 9755).", "r²SCAN+rVV10 single points in our DFT code, with a search for lower electronic states, 2 runs (191 to 192 atoms): 1,357 to 4,595 s each on 16 vCPUs (AMD EPYC, Intel Xeon).", "r²SCAN relaxation of the unit cell in our DFT code, with starts or steps proposed by the learned potential PET-MAD, and its Berry phases (12 atoms): 61 s on 8 vCPUs (AMD EPYC).", "r²SCAN single points in our DFT code, with a search for lower electronic states, 2 runs (191 to 192 atoms): 1,471 to 2,997 s each on 16 vCPUs (AMD EPYC).", "PBEsol relaxation of the unit cell in our DFT code, with starts or steps proposed by the learned potential PET-MAD, and its Berry phases (12 atoms): 63 s on 8 vCPUs (AMD EPYC).", "PBEsol single points in our DFT code, with a search for lower electronic states, 2 runs (191 to 192 atoms): 311 to 842 s each on 16 vCPUs (AMD EPYC, Intel Xeon).", "LDA relaxation of the unit cell in our DFT code, with starts or steps proposed by the learned potential PET-MAD, and its Berry phases (12 atoms): 55 s on 8 vCPUs (AMD EPYC).", "LDA single points in our DFT code, with a search for lower electronic states, 2 runs (191 to 192 atoms): 309 to 1,078 s each on 16 vCPUs (AMD EPYC, Intel Xeon).", "HSE06 relaxation of the unit cell in our DFT code, with starts or steps proposed by the learned potential PET-MAD (12 atoms): 63 s on 8 vCPUs (AMD EPYC).", "HSE06 single points in our DFT code, with a search for lower electronic states (192 atoms): 183 s on one H200.", "HSE06 single points in our DFT code, with a search for lower electronic states (191 atoms): 16,410 s on 32 vCPUs (Intel Xeon)."]}